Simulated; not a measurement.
{"material": "amorphous SiO₂/largely crystalline HfO₂ with an oxide layer of 75% Pr and 25% P", "family": "dipole layers between amorphous silica and largely crystalline hafnia", "design": {"dopant": "Pr", "codopant": "P", "share": 25}, "added_cations_1e14_per_cm2": {"P": 1.81, "Pr": 5.44}, "method": "Learned potentials made this structure. NEP89 quenched the two films, and PET-MAD relaxed them, and then, with every mass set to 25 u, melted the middle of the stack at 5000 K, held it at 3200 K for 4.5 ps, cooled it to 1400 K in 9 ps and then to 100 K, and relaxed it. r²SCAN in our DFT code at 500 eV (PAW, Γ point, dipole correction) then relaxed it for up to 12 steps, towards 0.12 eV/Å. Atoms tagged 0 stayed where the potentials put them, and those tagged 2 moved as one body. The undoped stacks' and crystalline oxides' values were calculated beforehand in our DFT code, with the same PAW files. A threshold shift is the vacuum step of a blank, which is the same stack with a layer of HfO₂, less this stack's. The learned potential is poor for open 4f shells, so it melted La in place of Pr, and only the DFT relaxation tells the two apart. There Pr is trivalent, with its 4f electrons held in the core, so their levels are left out of the gap. In trials with P alone, no chain of bonds joined the silica to the hafnia in 3 of 16 cells. The shift of such a cell is that of two separate faces with the oxide between them, and not of a bonded gate stack.", "check_against_measurements": "This method missed its check: for six elements, differences between mean shifts were 0.32 V off, where 0.25 was allowed and predicting no change gives 0.44. That supports a large change's direction, and not its size. The other quantities are unchecked. No measured shift was compared for P. No measured shift was compared for Pr.", "limits": "There is no silicon channel, gate metal or fixed charge, and the layer was put at the interface by hand. The potentials have no explicit long-range electrostatics. PET-MAD's energies favour large dipoles more than r²SCAN's do, so it probably exaggerates differences between layers. The slab's free faces can set its gap. The melt's height is fixed by an assumed volume for each oxide, which the added thickness mostly repeats.", "note": "This is one small glass. Its step scatters from glass to glass by 0.6 to 1.2 V, depending on the layer, so only the mean of many is a prediction. A state's shares are as our DFT code divides it among the atoms, and another division would give other shares.", "caution": "Some of these results are doubtful; see the notes after them.", "zero_of_the_shifts": "The blank only adds HfO₂ to HfO₂, which should shift nothing, yet its vacuum step lies 0.26 ± 0.05 V from that of the stack with no layer, for an unknown cause. So the zero of these shifts is unsure by about that much, and those from the blank were mostly more negative than the measured ones.", "threshold_shift_of_all_cells_V": {"mean": -0.484, "standard_error": 0.085, "cells": 127, "mean_from_the_stack_with_no_layer": -0.223}, "r2SCAN": {"vacuum_step_hafnia_less_silica_eV": -0.149, "slab_gap_eV": 4.348, "highest_filled_state_shares": {"O": 0.95, "Si": 0.0, "Hf": 0.05, "Pr": 0.0, "P": 0.0}, "lowest_empty_state_shares": {"O": 0.67, "Si": 0.24, "Hf": 0.02, "Pr": 0.07, "P": 0.0}, "threshold_shift_V": -1.435, "largest_force_left_eV_per_angstrom": 0.429, "dopants": {"P": {"effective_coordination_number": 3.91, "oxygen_bond_angstrom": 1.539, "share_of_its_oxygens_on_Si": 0.12, "share_of_its_oxygens_on_Hf": 0.38}, "Pr": {"effective_coordination_number": 5.81, "oxygen_bond_angstrom": 2.425, "share_of_its_oxygens_on_Si": 0.26, "share_of_its_oxygens_on_Hf": 0.59}}, "Si_O_Si_bridges": 45, "oxygens_on_one_Si": 6, "O_O_bonds": 0}, "structure_from_the_learned_potentials": {"cell_angstrom": [10.5, 10.5, 30.0], "elements": "O O Si O O O O Si O O O Si O O O Si O Si Si O O O O O O O Si O Si Si O O O Si O O Si O Si O Si O O O O Si O O Si O Si O O O O Si O O Si O O Si Si O O Si Si O Si Si O O O Hf O Hf O Hf Hf Hf Hf Hf O O O O O Hf O O O O O O O Hf O Hf O Hf O Hf O O Hf O Hf O Hf O O O Hf O O O O Hf O O O O O Hf O Hf Hf O O O Hf O Hf O O O O Hf O Hf O O O O Pr O Pr O O O Pr O O O P O O O O Pr P O O O Pr Pr", "tags": "0111011001111001111101001101100101010000011001100000110001111011000011011112221212222212111212112221222111221211112221221212112112111111222221211111111111111111111111", "positions_angstrom": [[8.967, 6.445, 8.528], [1.058, 1.547, 12.539], [1.239, 3.187, 12.297], [5.041, 6.676, 10.192], [9.405, 0.626, 8.414], [8.681, 6.212, 12.783], [9.162, 4.888, 10.594], [9.169, 3.607, 6.659], [5.308, 5.463, 5.7], [9.682, 5.692, 16.203], [8.346, 8.895, 12.844], [7.8, 7.497, 12.194], [3.766, 7.971, 12.118], [7.286, 8.563, 8.291], [1.901, 3.538, 7.94], [1.746, 0.406, 13.474], [7.24, 0.362, 9.794], [2.019, 4.306, 9.368], [8.843, 0.038, 9.843], [2.921, 9.594, 10.17], [4.008, 9.13, 7.78], [3.597, 4.724, 9.505], [6.119, 5.39, 8.132], [0.86, 5.498, 9.201], [5.304, 9.972, 11.339], [7.284, 1.1, 13.132], [3.455, 10.267, 8.776], [9.204, 0.431, 11.421], [3.76, 9.532, 11.556], [6.698, 5.622, 6.581], [3.082, 10.198, 5.618], [1.174, 9.461, 13.894], [2.336, 0.606, 7.952], [8.59, 0.083, 12.949], [7.866, 4.524, 6.234], [10.326, 3.976, 12.712], [9.377, 0.523, 6.787], [7.292, 7.122, 6.225], [1.704, 3.716, 6.338], [3.676, 7.601, 5.485], [1.979, 0.696, 6.357], [3.162, 10.437, 12.748], [6.232, 7.455, 12.552], [3.804, 6.419, 7.665], [4.608, 0.813, 9.298], [5.198, 4.838, 14.103], [5.857, 2.112, 11.259], [8.884, 2.026, 6.334], [8.414, 7.812, 9.202], [9.402, 3.874, 8.244], [4.685, 5.792, 8.856], [0.396, 0.261, 6.209], [1.591, 3.448, 10.701], [4.028, 5.089, 15.186], [2.661, 4.949, 5.775], [9.754, 5.168, 9.149], [0.123, 4.007, 5.976], [2.27, 3.745, 13.358], [6.619, 2.534, 12.648], [4.634, 5.517, 12.673], [7.774, 7.348, 10.605], [7.172, 8.71, 6.657], [8.979, 4.68, 12.162], [5.631, 3.312, 13.669], [8.358, 9.813, 6.288], [4.127, 9.036, 6.164], [3.829, 6.07, 6.082], [2.122, 2.226, 5.781], [4.944, 6.822, 11.802], [5.795, 0.732, 10.407], [5.762, 9.239, 5.991], [9.402, 8.999, 9.68], [9.32, 0.171, 14.384], [7.109, 2.744, 18.628], [7.884, 4.238, 17.228], [3.865, 9.366, 22.981], [0.363, 5.484, 24.46], [2.112, 1.529, 24.084], [6.352, 6.76, 16.446], [7.36, 4.122, 22.991], [5.684, 5.585, 20.274], [2.113, 6.781, 24.089], [9.103, 5.532, 22.509], [7.365, 7.929, 24.515], [9.101, 0.281, 22.497], [0.363, 7.927, 24.511], [1.988, 1.868, 18.885], [0.362, 4.118, 22.986], [7.344, 9.647, 20.881], [4.804, 7.932, 16.224], [5.345, 1.627, 18.526], [5.616, 8.251, 22.7], [1.819, 7.086, 18.62], [2.112, 5.531, 22.505], [0.248, 9.636, 20.829], [0.305, 8.417, 19.06], [7.36, 2.676, 24.513], [7.362, 9.368, 22.981], [9.109, 3.005, 22.697], [9.116, 5.849, 20.416], [9.112, 8.251, 22.697], [0.361, 9.366, 22.982], [7.357, 0.234, 24.455], [0.348, 4.404, 20.877], [7.442, 8.354, 19.294], [0.35, 1.674, 20.783], [9.108, 1.531, 24.083], [5.611, 3.005, 22.699], [2.066, 0.473, 20.42], [5.614, 5.533, 22.507], [3.87, 9.638, 20.777], [7.321, 6.935, 20.728], [0.478, 3.124, 19.336], [3.854, 1.651, 20.591], [3.864, 0.232, 24.454], [2.114, 3.002, 22.694], [0.363, 2.675, 24.506], [9.075, 0.634, 20.443], [5.61, 0.282, 22.495], [3.863, 7.926, 24.511], [7.216, 1.625, 20.346], [2.113, 8.252, 22.696], [7.557, 8.266, 16.313], [5.614, 6.78, 24.093], [0.074, 9.02, 16.927], [3.777, 3.017, 19.105], [5.61, 1.527, 24.084], [2.096, 1.209, 14.903], [3.961, 6.765, 20.234], [0.354, 0.234, 24.453], [5.514, 0.415, 20.336], [5.861, 9.582, 18.724], [2.13, 5.842, 20.291], [1.879, 9.722, 18.899], [9.234, 2.126, 18.898], [7.573, 1.439, 17.036], [7.359, 5.485, 24.471], [9.111, 6.782, 24.093], [3.859, 2.674, 24.513], [3.863, 4.118, 22.988], [2.11, 0.279, 22.501], [2.164, 4.38, 18.847], [3.862, 5.484, 24.463], [9.059, 7.26, 18.855], [1.875, 4.449, 15.459], [8.993, 9.878, 18.852], [6.059, 10.406, 16.462], [3.206, 2.511, 16.681], [3.909, 4.305, 20.804], [1.486, 6.759, 14.993], [3.724, 8.376, 18.554], [4.665, 1.192, 15.061], [0.369, 6.936, 20.637], [10.34, 3.351, 16.808], [9.383, 4.555, 17.152], [7.496, 4.391, 20.579], [3.385, 10.373, 16.63], [9.799, 4.824, 18.643], [5.521, 4.149, 18.768], [3.064, 8.086, 14.633], [3.38, 1.222, 15.874], [6.125, 6.812, 18.477], [6.451, 5.643, 14.767], [7.769, 3.65, 12.374], [9.903, 7.96, 15.154], [9.767, 0.749, 16.811]]}, "structure_after_r2SCAN": {"cell_angstrom": [10.5, 10.5, 30.0], "elements": "O O Si O O O O Si O O O Si O O O Si O Si Si O O O O O O O Si O Si Si O O O Si O O Si O Si O Si O O O O Si O O Si O Si O O O O Si O O Si O O Si Si O O Si Si O Si Si O O O Hf O Hf O Hf Hf Hf Hf Hf O O O O O Hf O O O O O O O Hf O Hf O Hf O Hf O O Hf O Hf O Hf O O O Hf O O O O Hf O O O O O Hf O Hf Hf O O O Hf O Hf O O O O Hf O Hf O O O O Pr O Pr O O O Pr O O O P O O O O Pr P O O O Pr Pr", "tags": "0111011001111001111101001101100101010000011001100000110001111011000011011112221212222212111212112221222111221211112221221212112112111111222221211111111111111111111111", "positions_angstrom": [[8.967, 6.445, 8.528], [0.964, 1.67, 12.469], [1.308, 3.29, 12.338], [4.959, 6.706, 10.19], [9.405, 0.626, 8.414], [8.689, 6.212, 12.686], [9.139, 4.856, 10.569], [9.169, 3.607, 6.659], [5.308, 5.463, 5.7], [9.992, 5.358, 15.622], [8.323, 8.831, 12.694], [7.721, 7.436, 12.108], [3.72, 7.992, 12.179], [7.286, 8.563, 8.291], [1.901, 3.538, 7.94], [1.692, 0.403, 13.136], [7.242, 0.264, 9.746], [2.034, 4.317, 9.37], [8.844, 0.002, 9.799], [2.93, 9.493, 10.096], [4.008, 9.13, 7.78], [3.621, 4.697, 9.464], [6.119, 5.39, 8.132], [0.86, 5.498, 9.201], [5.319, 9.886, 11.276], [7.296, 0.967, 13.052], [3.455, 10.267, 8.776], [9.238, 0.429, 11.331], [3.756, 9.486, 11.493], [6.698, 5.622, 6.581], [3.082, 10.198, 5.618], [1.074, 9.438, 13.288], [2.336, 0.606, 7.952], [8.614, -0.004, 12.798], [7.866, 4.524, 6.234], [10.421, 4.123, 12.694], [9.377, 0.523, 6.787], [7.292, 7.122, 6.225], [1.704, 3.716, 6.338], [3.676, 7.601, 5.485], [1.979, 0.696, 6.357], [3.14, 10.624, 12.439], [6.178, 7.417, 12.52], [3.804, 6.419, 7.665], [4.608, 0.813, 9.298], [5.342, 4.726, 13.897], [5.959, 2.058, 11.163], [8.884, 2.026, 6.334], [8.414, 7.812, 9.202], [9.402, 3.874, 8.244], [4.685, 5.792, 8.856], [0.396, 0.261, 6.209], [1.658, 3.518, 10.733], [4.504, 5.128, 15.246], [2.661, 4.949, 5.775], [9.754, 5.168, 9.149], [0.123, 4.007, 5.976], [2.369, 3.686, 13.434], [6.693, 2.43, 12.567], [4.607, 5.422, 12.563], [7.688, 7.307, 10.532], [7.172, 8.71, 6.657], [9.011, 4.644, 12.141], [5.646, 3.176, 13.534], [8.358, 9.813, 6.288], [4.127, 9.036, 6.164], [3.829, 6.07, 6.082], [2.122, 2.226, 5.781], [4.839, 6.816, 11.814], [5.811, 0.658, 10.373], [5.762, 9.239, 5.991], [9.421, 8.968, 9.671], [9.4, 0.047, 14.168], [7.424, 2.433, 17.997], [8.195, 3.837, 16.548], [4.179, 8.982, 22.263], [0.678, 5.101, 23.743], [2.426, 1.146, 23.366], [6.259, 6.589, 15.822], [7.675, 3.738, 22.273], [5.98, 5.234, 19.585], [2.428, 6.398, 23.371], [9.417, 5.148, 21.791], [7.679, 7.546, 23.798], [9.415, -0.102, 21.78], [0.677, 7.544, 23.794], [2.237, 1.519, 18.175], [0.677, 3.735, 22.268], [7.712, 9.258, 20.13], [4.882, 7.959, 15.659], [5.668, 1.333, 17.848], [5.93, 7.868, 21.982], [2.17, 6.692, 17.804], [2.426, 5.147, 21.788], [0.545, 9.262, 20.119], [0.653, 8.054, 18.353], [7.675, 2.293, 23.796], [7.677, 8.984, 22.263], [9.424, 2.622, 21.979], [9.401, 5.539, 19.717], [9.426, 7.868, 21.979], [0.676, 8.983, 22.264], [7.672, -0.149, 23.737], [0.704, 4.065, 20.187], [7.762, 8.033, 18.458], [0.66, 1.309, 20.119], [9.423, 1.148, 23.365], [5.925, 2.622, 21.982], [2.367, 0.136, 19.723], [5.928, 5.15, 21.789], [4.203, 9.291, 20.111], [7.626, 6.592, 19.923], [0.768, 2.768, 18.682], [4.141, 1.288, 19.854], [4.178, -0.152, 23.736], [2.429, 2.619, 21.976], [0.677, 2.291, 23.788], [9.376, 0.25, 19.751], [5.924, -0.101, 21.778], [4.178, 7.543, 23.793], [7.524, 1.268, 19.705], [2.427, 7.868, 21.979], [7.704, 7.97, 15.917], [5.929, 6.397, 23.376], [0.613, 8.756, 16.191], [4.083, 2.667, 18.386], [5.925, 1.144, 23.366], [2.14, 0.829, 14.734], [4.235, 6.392, 19.674], [0.669, -0.149, 23.736], [5.835, 0.1, 19.652], [6.162, 9.302, 18.058], [2.434, 5.454, 19.597], [2.215, 9.336, 18.252], [9.522, 1.809, 18.298], [7.886, 1.128, 16.471], [7.674, 5.101, 23.753], [9.426, 6.399, 23.375], [4.174, 2.291, 23.795], [4.177, 3.735, 22.27], [2.424, -0.104, 21.783], [2.44, 4.053, 18.091], [4.177, 5.101, 23.745], [9.404, 6.926, 18.108], [2.176, 4.67, 15.506], [9.378, 9.531, 18.106], [6.27, 10.207, 15.861], [3.564, 2.428, 16.119], [4.155, 3.933, 20.084], [1.568, 6.68, 14.53], [4.11, 8.043, 18.114], [4.72, 0.886, 14.443], [0.71, 6.586, 19.888], [10.69, 3.045, 16.211], [9.662, 4.197, 16.524], [7.808, 4.04, 19.87], [3.73, 10.369, 16.385], [10.067, 4.476, 18.012], [5.812, 3.833, 18.1], [2.67, 8.531, 14.84], [3.598, 1.072, 15.435], [6.24, 6.518, 17.831], [6.757, 5.446, 14.264], [7.89, 3.511, 12.354], [9.92, 7.582, 14.668], [10.131, 0.516, 16.276]]}, "notes_on_the_results": {"known_limit": "Where our DFT code holds a lanthanide's 4f shell in the core, it uses pslibrary's PAW files with an added f projector. That projector was set by agreement with VASP, so a repeat in VASP isn't wholly independent. "}, "run_times": ["melt and quench of 2 cells with the learned potential PET-MAD, 64 runs (166 atoms): 2,110 to 5,185 s each on 4 vCPUs (AMD EPYC, Intel Xeon).", "r²SCAN relaxation in our DFT code, 127 runs (166 atoms): 153 to 1,042 s each on 16 vCPUs (AMD EPYC, Intel Xeon).", "HSE06 single point in our DFT code, 4 runs (166 atoms): 473 to 722 s each on 16 vCPUs (AMD EPYC)."]}